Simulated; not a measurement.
{"formula": "Cu3FeO6", "space_group": "Cmmm", "property": "effective masses", "method": {"name": "r²SCAN+U without spin–orbit coupling or phonons, as the bare bands' conductivity masses, averaged over each edge's carriers at 300 K", "program": "The DFT code and BoltzTraP2 26.3.1", "known_error": "We have no test on magnets, whose masses depend strongly on the functional and the U."}, "notes": ["A carrier's mass is the harmonic mean over directions.", "The distance to the next band is the least at one k-point, among the states within 0.1 eV of the edge.", "The masses are averaged over magnetic domains.", "The moments are held in their order, which a real crystal may have lost at 300 K. Another order, even of nearly the same energy, can halve or double a heavy mass.", "These masses can depend strongly on the U, and with the same U two codes differed by a quarter in one of our tests. Real carriers in such a crystal may hop as small polarons, which are left out.", "The remaining notes are on the crystal's structure and ground state.", "r²SCAN+U can choose the wrong magnetic order, or give one to a crystal that really has none."], "caution": "Some of these results are doubtful; see the notes after them.", "values": {"electron_mass_mₑ": 1.3, "electron_masses_by_direction_mₑ": {"along b": 0.91, "along a": 1.0, "along c": 3.0}, "electron_density_of_states_mass_mₑ": 1.3, "effective_density_of_conduction_states_at_300_K_per_cm3": 3.9e+19, "distance_to_the_next_conduction_band_of_its_spin_eV": 0.04, "hole_mass_mₑ": 1.8, "hole_masses_by_direction_mₑ": {"along c": 1.6, "along a": 1.8, "along b": 2.2}, "hole_density_of_states_mass_mₑ": 2.4, "effective_density_of_valence_states_at_300_K_per_cm3": 9.5e+19, "distance_to_the_next_valence_band_of_its_spin_eV": 0.16}, "structure": {"cell": {"a": 6.777, "b": 9.527, "c": 3.049}, "sites": [["Cu", "2a", 0, 0, 0], ["Cu", "4f", 0.25, 0.25, 0.5], ["Fe", "2b", 0.5, 0, 0], ["O", "4j", 0, 0.3599, 0.5], ["O", "8p", 0.1965, 0.1265, 0]], "relaxed_in": "r²SCAN+U (U = 2.5 eV on Fe)", "starting_structure": "a calculated one from the Alexandria database"}, "ground_state": {"method": "r²SCAN+U", "program": "dft", "energy_above_hull_meV_per_atom": 71, "magnetic_order": "antiferromagnetic"}, "notes_on_the_results": {"notes": ["The gap of these bands, 0.47 eV, is well under HSE06's, 1.84, but HSE06 can overstate the gaps of such compounds, so either may be the nearer.", "The real crystal may be a metal, without these band edges.", "The magnetic cell is twice as large as the crystal's primitive cell. That folds the bands, so the next band can be the same one, brought from another wavevector.", "The remaining notes are on the crystal's structure and ground state.", "In its magnetic order, a distortion strains the crystal by up to 0.5% and shifts atoms by up to 0.03 Å, which is averaged out in the structure that is given.", "The crystal has moments on Cu, which has no U, and in our tests on such compounds the gap in r²SCAN+U was typically a third of HSE06's."]}, "run_times": {"this_property": ["r²SCAN+U single point with band energies, 5 runs (20 atoms, 192 k-points, spin-polarised): from 20 s (bands at 88 k-points) to 55 s (bands at 320 k-points) on 16 vCPUs (AMD EPYC), summing to 3.3 min.", "BoltzTraP2, band interpolation and Boltzmann transport (20 atoms, 16 bands, 616 irreducible k-points): 13 s on 4 vCPUs (AMD EPYC).", "Together these used 53 vCPU-minutes."]}}